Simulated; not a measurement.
{"formula": "Cs2RbK2CuSb2", "space_group": "R-3m", "property": "band gap", "method": {"name": "HSE06, without phonons or spin–orbit coupling, but for the values that name the coupling", "program": "dft", "known_error": "In our tests on 80 compounds of Cu or Ag, HSE06 missed the measured gap by 0.35 eV on average, and was usually too narrow."}, "notes": ["The change that spin–orbit coupling makes to the gap is from HSE06 made self-consistent with it.", "Coordinates of k are in the reciprocal axes of the conventional cell."], "values": {"band_gap_eV": 1.77, "gap_type": "indirect", "valence_top_at": "zone-boundary point k = (0, 0, 1.5)", "conduction_bottom_at": "Γ", "least_direct_gap_eV": 1.98, "least_direct_gap_at": "Γ", "band_gap_with_spin_orbit_eV": 1.61, "least_direct_gap_with_spin_orbit_eV": 1.83}, "structure": {"cell": {"a": 6.138, "c": 28.105}, "sites": [["Cs", "6c", 0, 0, 0.142], ["Rb", "3a", 0, 0, 0], ["K", "6c", 0, 0, 0.2856], ["Cu", "3b", 0, 0, 0.5], ["Sb", "6c", 0, 0, 0.4112]], "relaxed_in": "r²SCAN+rVV10", "starting_structure": "a calculated one from the Open Quantum Materials Database"}, "ground_state": {"method": "r²SCAN+rVV10", "program": "dft", "energy_above_hull_meV_per_atom": 7, "band_gap_eV": 1.55, "band_gap_with_spin_orbit_eV": 1.43, "magnetic_order": "none"}, "run_times": {"this_property": ["HSE06 single point with band energies, 2 runs (8 atoms): 13 s (16 k-points, bands at 1 k-point) and 27 s (32 k-points, bands at 2 k-points) on 16 vCPUs (Intel Xeon).", "HSE06+SOC single point with band energies (8 atoms, 16 k-points, bands at 1 k-point): 33 s on 16 vCPUs (AMD EPYC).", "Together these used 19 vCPU-minutes."]}}